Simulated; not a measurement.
{"formula": "Y5Co2Zn", "space_group": "I4/mcm", "property": "magnetic moments under pressure", "method": {"name": "r²SCAN, from cells of slightly less and more volume with the shape and atoms relaxed, at 0 K", "program": "dft", "known_error": "In our tests of r²SCAN on three strongly magnetic metals, the net moment's fall with pressure was within 12% of the measured one in two of them, but three times too small in YFe₂, and in 29 crystals whose d ln m/d ln V was 1 or more, another meta-GGA found no magnetic order in half, and typically differed by a factor of two in the rest."}, "notes": ["The remaining notes are on the crystal's structure and ground state.", "r²SCAN puts the magnetic metals Cr, Fe and Co too low in energy beside many of their compounds, so one that has been made can seem unstable, most of all where that element is among its competing phases.", "r²SCAN can give a metal moments that are too large, or that the real one lacks, and can choose the wrong order."], "caution": "The crystal's structure or ground state is in some doubt; see the notes after the results.", "values": {"log_moment_slope_with_log_volume": 2.57, "hydrostatic_bulk_modulus_GPa": 51.7}, "structure": {"cell": {"a": 7.521, "c": 13.599}, "sites": [["Y", "4c", 0, 0, 0], ["Y", "16l", 0.1696, 0.6696, 0.1397], ["Co", "8h", 0.3937, 0.8937, 0], ["Zn", "4a", 0, 0, 0.25]], "relaxed_in": "r²SCAN", "starting_structure": "a calculated one from the Alexandria database"}, "ground_state": {"method": "r²SCAN", "program": "dft", "energy_above_hull_meV_per_atom": 50, "magnetic_order": "antiferromagnetic"}, "notes_on_the_results": {"notes": ["With 2% less and more volume (steps of 0.02 in ln V), and the shape and atoms relaxed, in the same magnetic order, the pressure changes by +1.07 and −0.99 GPa, which is a bulk modulus of 51.7 GPa. Each 1% of volume changes a by 0.24% and c by 0.53%.", "The integral of the spin density's size, which is 0.55 μB per atom, changes by −5.15% when squeezed and by +5.15% when stretched, so d ln m/d ln V is 2.57.", "The remaining notes are on the crystal's structure and ground state.", "Against the structure on which the magnetic orders were first compared, the lowest one's relaxation strains the crystal by up to 4.6% and shifts atoms by up to 0.15 Å."]}, "run_times": {"this_property": ["r²SCAN relaxation in a fixed cell, 7 runs (16 atoms, 245 k-points, spin-polarised): from 49 s to 2.8 min (both of those: 2 steps) on 16 vCPUs, summing to 9.3 min."]}}